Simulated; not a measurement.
{"formula": "GaN", "space_group": "P6_3mc", "property": "relaxed structure and ground state", "method": {"name": "revPBE+D3", "program": "dft", "in_general": "The crystal is relaxed with density functional theory in a plane-wave PAW code, using revPBE+D3, with spin. That is revPBE, a GGA functional, with the D3(BJ) correction for dispersion forces. DFT starts from a learned potential's guess (PET-MAD or PET-OMat) where that lies near the starting structure, and from the starting structure too where the guess goes far. A few collinear magnetic orders are tried wherever a moment survives, and the relaxation keeps the starting symmetry unless such an order lowers it. All this is at 0 K, for perfectly ordered crystals, without zero-point energy, spin–orbit coupling or a Hubbard U."}, "values": {"volume_Å3_per_atom": 11.48, "density_g_per_cm3": 6.06, "formation_energy_eV_per_atom": -0.515, "band_gap_eV": 1.9, "least_direct_gap_eV": 1.9, "magnetic_order": "none"}, "structure": {"cell": {"a": 3.192, "c": 5.203}, "sites": [["Ga", "2b", "1/3", "2/3", 0], ["N", "2b", "1/3", "2/3", 0.3766]], "relaxed_in": "revPBE+D3", "starting_structure": "a calculated one from the Materials Project", "before_relaxation": {"space_group": "P6_3mc", "cell": {"a": 3.189, "c": 5.192}, "sites": [["Ga", "2b", "1/3", "2/3", 0], ["N", "2b", "1/3", "2/3", 0.3768]]}}, "notes_on_the_results": {"notes": ["Relaxed GaN: space group P6_3mc, 4 atoms in the primitive cell, 11.48 Å³ per atom, 6.06 g/cm³", "Neighbours: Ga has 4 N (3 at 1.95 and 1 at 1.96 Å) [GaN₄ tetrahedron]. N has 4 Ga (3 at 1.95 and 1 at 1.96 Å). The shortest Ga–Ga distance is 3.19 Å.", "Formation energy: −0.515 eV per atom, from α-Ga (space group Cmce) and N₂ molecules.", "Magnetism: no moments survive from a start with parallel spins.", "Band gap (revPBE+D3): 1.90 eV, direct, at Γ."]}, "run_times": {"this_calculation": ["revPBE+D3 single point, 2 runs (4 atoms): 2 s (1,008 k-points) and 3 s (245 k-points, spin-polarised) on 4 vCPUs (Intel Xeon).", "revPBE+D3 relaxation (4 atoms, 245 k-points, 4 steps): 4 s on 4 vCPUs (Intel Xeon).", "revPBE+D3 single point with band energies, 2 runs (4 atoms, 245 k-points): 2 s (bands at 125 k-points) and 2 s (bands at 3 k-points) on 4 vCPUs (Intel Xeon).", "s-dftd3, D3 dispersion energies at several volumes (4 atoms): 1 s on 4 vCPUs (AMD EPYC).", "Together these used 56 vCPU-seconds."]}}